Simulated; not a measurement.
{"formula": "LiInSn", "space_group": "F-43m", "property": "phonon-limited electrical resistivity", "method": {"name": "Harmonic phonons and their coupling to the electrons by linear response in PBEsol, with spin–orbit coupling, and then the Boltzmann equation, whose result our own script scales to the converged plasma energy", "program": "dft", "known_error": "In our tests on 16 heavy metals it gave 0.6 to 1.3 times the measured resistivities, and typically 0.85 times."}, "notes": ["The mesh of phonons stands for a supercell 14 Å wide. The electrons' smearing of 0.4 eV, with which the phonons were calculated, can hide a weak charge-density wave. For the sums over the Fermi surface, the phonons and their coupling were interpolated onto a much denser mesh.", "The wire is a square one along an edge of the cubic cell, whose walls scatter every electron diffusely. Wires in other directions may differ: in our two tests on cubic metals, they gave up to 7% more in NiAl, and about twice as much in ReO₃.", "In our tests on 19 superconductors, which were without spin–orbit coupling, λ in PBEsol missed the value inferred from experiment by a factor of 1.4 on average.", "It's in PBEsol since we don't run r²SCAN's linear response with spin–orbit coupling.", "The remaining notes are on the crystal's structure and ground state.", "A real form can lie above another if it is made at high pressure or temperature. DFT can also misrank two forms, as r²SCAN puts rutile above anatase, and hcp Co above bcc."], "caution": "Some of these results are doubtful; see the notes after them.", "values": {"resistivity_300K_microohm_cm": 20, "resistivity_rise_300K_percent_per_K": 0.35, "resistivity_77K_microohm_cm": 3.9, "resistivity_of_8nm_wire_along_best_of_three_axes_300K_microohm_cm": 160, "current_weighted_mean_free_path_300K_nm": 49, "drude_lifetime_300K_fs": 61, "electronic_thermal_conductivity_by_wiedemann_franz_300K_W_per_m_K": 36, "plasma_energy_eV": 2.0, "root_mean_square_fermi_speed_1e6_m_per_s": 0.76, "states_of_both_spins_at_fermi_level_per_eV_per_atom": 0.07, "electron_phonon_coupling_lambda": 0.07, "transport_electron_phonon_coupling": 0.07, "phonon_energy_below_which_half_of_the_transport_coupling_lies_meV": 11, "phonon_energy_below_which_half_of_the_resistivity_at_77K_lies_meV": 4.5}, "structure": {"cell": {"a": 6.713}, "sites": [["Li", "4a", 0, 0, 0], ["In", "4c", 0.25, 0.25, 0.25], ["Sn", "4b", 0.5, 0.5, 0.5]], "relaxed_in": "r²SCAN", "starting_structure": "a measured one from the Crystallography Open Database"}, "ground_state": {"method": "r²SCAN", "program": "dft", "energy_above_hull_meV_per_atom": 36, "magnetic_order": "none"}, "notes_on_the_results": {"notes": ["The ground state is a semimetal, whose bands overlap by under 0.5 eV, so the values depend strongly on where the functional puts the bands' edges. Two such crystals that we compared with measurements got only about a third of their measured resistivities.", "The values aren't for the structure given, but for the one to which it relaxes again in PBEsol without spin–orbit coupling, where its volume is 1.8% smaller.", "In μΩ cm, the resistivity is 1207 times the transport coupling, λ_tr, over the square of the plasma energy in eV, times 0.97 for how fully 300 K excites the phonons, and times 0.99 for the rest: the current favours the states that scatter least, and the bands change within kT of the Fermi level. The rise with temperature and the value at 77 K are by Ziman's formula, which at 77 K lay 10 to 80% above the full Boltzmann equation in our tests.", "The mean free path isn't scaled to the converged plasma energy, and its convergence with the mesh for the Fermi surface wasn't checked. With an eighth of the points on the mesh for the Fermi surface, the resistivity comes out 4% higher, and the wire's differs by 1%. The full mesh's density of states is within 3% of the converged one. The phonons' own mesh wasn't refined. The phonons were calculated directly at none of the wavevectors that would double the primitive cell, so an instability there could be missed.", "The remaining notes are on the crystal's structure and ground state.", "The crystal lies 36 meV per atom above another structure of this formula, one from the Materials Project in space group F-43m too but with its atoms arranged differently.", "The ground state's bands, in r²SCAN, touch or overlap only slightly, and that functional can close a real gap."]}, "run_times": {"this_property": ["PBEsol single point (3 atoms, 5×5×5 k-mesh): 5 s on 4 vCPUs (Intel Xeon).", "PBEsol relaxation, 2 runs (3 atoms, 4 steps): 11 s (8×8×8 k-mesh) and 14 s (14×14×14 k-mesh) on 4 vCPUs (Intel Xeon).", "PBEsol+SOC DFPT electron–phonon coupling with its ground state, Boltzmann resistivity and Eliashberg equations (3 atoms, 9×9×9 k-mesh, 3×3×3 q-mesh, 26×26×26 fine k- and q-mesh): 10 min on 60 vCPUs (Intel Xeon).", "Together these used 11 vCPU-hours."]}}